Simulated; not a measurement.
{"formula": "Ni2Zn", "space_group": "Pnma", "property": "electric field gradients and quadrupole couplings", "method": {"name": "r²SCAN", "program": "our DFT code", "known_error": "In our tests on 74 crystals, none a known magnet or with a U, 83 quadrupole couplings lay typically 10% from the measured ones, but small ones can be far off, and in four salts with nearly degenerate d orbitals Fe's Mössbauer splittings were mostly 1.6 to 3 times too large."}, "notes": ["The gradients are for atoms at rest. Vzz is the tensor's principal value of largest size. A coupling is the size of eQVzz/h, for the isotope's tabulated quadrupole moment Q (Stone, IAEA, INDC(NDS)-0833, 2021). A site's number counts its element's sites in the structure's order.", "The gradients are those of the magnetic state, whose order, uneven filling of the orbitals or slight distortion can give a site a gradient or an asymmetry that the structure's symmetry forbids. Where it makes a site's atoms differ, the largest is given. An NQR line leaves out the hyperfine field of that order, which would split it."], "caution": "Some of these results are doubtful; see the notes after them.", "structure": {"cell": {"a": 4.993, "b": 3.607, "c": 7.443}, "sites": [["Ni", "4c", 0.1102, 0.25, 0.2493], ["Ni", "4c", 0.1301, 0.25, 0.5806], ["Zn", "4c", 0.1371, 0.25, 0.9108]], "relaxed_in": "r²SCAN", "starting_structure": "a calculated one from the Alexandria database"}, "values": {"sites": {"Ni1": {"Vzz_1e21_V_per_m2": -0.78, "asymmetry": 0.12, "isotope": "61Ni", "quadrupole_coupling_size_MHz": 3.05, "highest_NQR_line_MHz": 1.53}, "Ni2": {"Vzz_1e21_V_per_m2": 0.55, "asymmetry": 0.51, "isotope": "61Ni", "quadrupole_coupling_size_MHz": 2.16, "highest_NQR_line_MHz": 1.12}, "Zn": {"Vzz_1e21_V_per_m2": -1.34, "asymmetry": 0.48, "Vzz_axis": "at 41° to its shortest bond (to Ni)", "isotope": "67Zn", "quadrupole_coupling_size_MHz": 3.96, "highest_NQR_line_MHz": 1.14}}}, "ground_state": {"method": "r²SCAN", "program": "our DFT code", "energy_above_hull_meV_per_atom": 29, "magnetic_order": "ferromagnetic"}, "notes_on_the_results": {"notes": ["The gradient at Ni1 and Ni2 is less sure than the known error says. In our repeats of gradients over 0.3 × 10²¹ V/m² that passed our other checks, our DFT code's and VASP's sizes differed by over a quarter at 17 of 48 sites of Ni and 12 of 44 of Ir, against 4% of all others.", "At Ni1 and Ni2, a coarser mesh of k-points may change the gradient by up to a quarter, or by 0.04 × 10²¹ V/m² where it is small.", "The remaining notes are on the crystal's structure and ground state.", "DFT often gives a metal weak moments that the real one lacks, so this one's may not be real."]}, "run_times": {"this_property": ["Our DFT code, r²SCAN single point with electric field gradients, 2 runs (12 atoms, spin-polarised): 57 s (700 k-points) and 62 s (1,296 k-points) on 16 vCPUs."]}}